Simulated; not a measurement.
{"formula": "C20H20S4Sn", "space_group": "I-4", "property": "orbital make-up of the electronic states", "method": {"name": "r²SCAN+rVV10, with Löwdin's projections of the states", "program": "our DFT code", "known_error": "In our tests on 61 crystals, our DFT code and VASP agreed within 0.05 eV on a centre and 1 point on a share nine times in ten, but another choice of orbitals often changes a share by 10 to 60% of itself, and typically moves a centre by 0.1 eV, or by 0.3 for an early metal's d and 0.7 for a metal's p."}, "notes": ["Our DFT code projects the states on free atoms' orbitals, made orthogonal by Löwdin's method, and our own script averages over energy, so counts and shares are approximate.", "A shell's centre is the mean energy of the middle 80% of its filled states, over all its element's atoms, and its marks are the means around their 10% and 90% points. Its count includes its share of the bonds, so a formally empty shell has one too.", "The shares of the highest filled and the lowest empty state are means over any states that are degenerate with them. Those within 0.3 eV can differ, since a flatter band nearby can outweigh that state.", "The rest of the states lies in shells that aren't named, such as most elements' outer s, or in no orbital, as between the atoms.", "These states are calculated without spin–orbit coupling, which would split Sn 5p.", "The remaining notes are on the crystal's structure and ground state.", "In a crystal of molecules, the gap in r²SCAN+rVV10 was typically 35 to 45% narrower than by G₀W₀ in our tests."], "structure": {"cell": {"a": 11.426, "c": 7.587}, "sites": [["Sn", "2a", 0, 0, 0], ["C", "8g", 0.0032, 0.1585, 0.3396], ["C", "8g", 0.0127, 0.7058, 0.6116], ["C", "8g", 0.0391, 0.8581, 0.1713], ["C", "8g", 0.042, 0.7409, 0.4265], ["C", "8g", 0.1186, 0.6811, 0.3202], ["H", "8g", 0.0077, 0.6108, 0.6238], ["H", "8g", 0.0654, 0.0999, 0.4013], ["H", "8g", 0.0709, 0.2573, 0.6535], ["H", "8g", 0.08, 0.7358, 0.7041], ["H", "8g", 0.1016, 0.3343, 0.1497], ["S", "8g", 0.1352, 0.7475, 0.1198]], "relaxed_in": "r²SCAN+rVV10", "starting_structure": "a measured one from the Crystallography Open Database"}, "values": {"filled_shells": {"Sn 5s": {"electrons_per_atom": 1.0, "centre_eV": -7.71, "lower_mark_eV": -11.5, "upper_mark_eV": -5.0}, "Sn 5p": {"electrons_per_atom": 1.8, "centre_eV": -3.44, "lower_mark_eV": -9.6, "upper_mark_eV": -2.1}, "C 2p": {"electrons_per_atom": 3.2, "centre_eV": -4.47, "lower_mark_eV": null, "upper_mark_eV": -0.5}, "H 1s": {"electrons_per_atom": 0.7, "centre_eV": -5.46, "lower_mark_eV": -10.3, "upper_mark_eV": -2.9}, "S 3p": {"electrons_per_atom": 3.9, "centre_eV": -3.27, "lower_mark_eV": -8.3, "upper_mark_eV": -0.6}}, "shares_within_0.3_eV_of_the_valence_band_top_percent": {"C 2p": 89, "S 3p": 5, "H 1s": 3, "the rest": 2}, "shares_within_0.3_eV_of_the_conduction_band_bottom_percent": {"C 2p": 65, "S 3p": 18, "Sn 5p": 5, "H 1s": 2, "the rest": 11}, "shares_of_the_highest_filled_state_percent": {"C 2p": 93, "H 1s": 3, "S 3p": 2, "the rest": 3}, "shares_of_the_lowest_empty_state_percent": {"C 2p": 63, "S 3p": 18, "Sn 5p": 5, "H 1s": 2, "the rest": 12}}, "ground_state": {"method": "r²SCAN+rVV10", "program": "our DFT code", "energy_above_hull_meV_per_atom": 217, "magnetic_order": "none"}, "notes_on_the_results": {"notes": ["Part of C 2p lies far down, among the s bands, which pull its lower mark down to −10.1 eV, so that isn't given as a value.", "Energies are from the valence-band top, and states are counted down to −12 eV, or −17 for Sn 5s, Sn 5p, C 2p and S 3p. A shell may have gaps between its marks, so its centre is a mean and needn't be a level. Weight in a distant band can pull a mark far out, and the centre too."]}, "run_times": {"this_property": ["Our DFT code, r²SCAN+rVV10 single point with density of states (45 atoms, 4×4×4 k-mesh, 9×9×9 k-mesh for the density of states): 93 s on 16 vCPUs (AMD EPYC)."]}}